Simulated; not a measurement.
{"formula": "NbPd3", "space_group": "I4/mmm", "property": "orbital make-up of the electronic states", "method": {"name": "r²SCAN, with Löwdin's projections of the states", "program": "our DFT code", "known_error": "In our tests on 61 crystals, our DFT code and VASP agreed within 0.05 eV on a centre and 1 point on a share nine times in ten, but another choice of orbitals often changes a share by 10 to 60% of itself, and typically moves a centre by 0.1 eV, or by 0.3 for an early metal's d and 0.7 for a metal's p."}, "notes": ["Our DFT code projects the states on free atoms' orbitals, made orthogonal by Löwdin's method, and our own script averages over energy, so counts and shares are approximate.", "A shell's centre is the mean energy of the middle 80% of its filled states, over all its element's atoms, and its marks are the means around their 10% and 90% points. Its count includes its share of the bonds, so a formally empty shell has one too.", "Energies are from the Fermi level, and states are counted down to −12 eV, or −17 for Nb 4d. A shell may have gaps between its marks, so its centre is a mean and needn't be a level. Weight in a distant band can pull a mark far out, and the centre too.", "Densities of states are of both spins, and are converged to about 5%, except beside narrow peaks and in dips. Those at the Fermi level are averaged over about 0.1 eV, so beside a steep edge they take in its tail.", "The rest of the states lies in shells that aren't named, such as most elements' outer s, or in no orbital, as between the atoms. Most metals' empty p shells aren't projected on, so their neighbours' counts and shares take in part of that weight."], "values": {"filled_shells": {"Nb 4d": {"electrons_per_atom": 4.0, "centre_eV": -3.07, "lower_mark_eV": -5.5, "upper_mark_eV": -0.6}, "Pd 4d": {"electrons_per_atom": 9.2, "centre_eV": -3.52, "lower_mark_eV": -5.4, "upper_mark_eV": -1.5}}, "states_at_the_fermi_level_per_eV_per_atom": 0.46, "mean_states_per_eV_per_atom_in_ranges_from_the_fermi_level": {"−1.5 to 0 eV": 0.74, "−0.3 to 0 eV": 0.4, "0 to 0.3 eV": 0.52, "0 to 1.5 eV": 0.84}, "shares_at_the_fermi_level_percent": {"Nb 4d": 58, "Pd 4d": 26, "the rest": 16}, "states_at_the_fermi_level_per_eV_per_atom_of_its_element": {"Nb 4d": 1.06, "Pd 4d": 0.16}}, "structure": {"cell": {"a": 3.901, "c": 8.027}, "sites": [["Nb", "2a", 0, 0, 0], ["Pd", "2b", 0, 0, 0.5], ["Pd", "4d", 0, 0.5, 0.25]], "relaxed_in": "r²SCAN", "starting_structure": "a measured one from the Crystallography Open Database"}, "ground_state": {"method": "r²SCAN", "program": "our DFT code", "energy_above_hull_meV_per_atom": 0, "magnetic_order": "none"}, "notes_on_the_results": {"notes": ["Within 1.5 eV of the Fermi level the density of states, per eV and atom and averaged over about 0.1 eV, is highest (1.41) at +1.25 eV. Within 1.5 eV of the Fermi level it is lowest (0.37) at −0.30 eV."]}, "run_times": {"this_property": ["Our DFT code, r²SCAN single point with density of states (4 atoms, 10×10×10 k-mesh, 19×19×19 k-mesh for the density of states): 31 s on 4 vCPUs (Intel Xeon)."]}}